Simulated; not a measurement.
{"formula": "C17H15BrN2O2", "space_group": "P-1", "property": "spin–orbit splittings at the band edges", "method": {"name": "r²SCAN with spin–orbit coupling", "program": "dft", "known_error": "In our tests on 11 semiconductors with no atom heavier than tellurium, r²SCAN's split-off energies were typically 5% under the measured ones (in Carrier and Wei, arXiv:cond-mat/0403409), while its gaps are usually too narrow, and its spin splittings have had only one test against measurement (Sakano et al., arXiv:1205.3005)."}, "notes": ["The bands, and so the gap, were made self-consistent with spin–orbit coupling, with no atom moved.", "The crystal has an inversion, which with time reversal keeps every level twofold, so no band's spins are split.", "The remaining notes are on the crystal's structure and ground state.", "In a crystal of molecules, the gap in r²SCAN+rVV10 was typically 35 to 45% narrower than by G₀W₀ in our tests."], "structure": {"cell": {"a": 5.641, "b": 10.525, "c": 13.668, "alpha": 69.24, "beta": 78.22, "gamma": 87.04}, "sites": [["C", "2i", -0.0182, 0.1311, 0.1043], ["C", "2i", 0.0362, 0.9478, 0.7076], ["C", "2i", 0.1435, 0.8803, 0.7941], ["C", "2i", 0.1494, 0.5179, 0.2607], ["C", "2i", 0.1728, 0.42, 0.213], ["C", "2i", 0.1898, 0.9935, 0.278], ["C", "2i", 0.2087, 0.0753, 0.088], ["C", "2i", 0.2544, 0.3172, 0.5532], ["C", "2i", 0.2999, 0.937, 0.3739], ["C", "2i", 0.3111, 0.0048, 0.1755], ["C", "2i", 0.346, 0.603, 0.2458], ["C", "2i", 0.3902, 0.4074, 0.1479], ["C", "2i", 0.388, 0.7057, 0.585], ["C", "2i", 0.4146, 0.5065, 0.8686], ["C", "2i", 0.4504, 0.7195, 0.3476], ["C", "2i", 0.4359, 0.2222, 0.5184], ["C", "2i", 0.4352, 0.4099, 0.8197], ["H", "2i", -0.0221, 0.5313, 0.3082], ["H", "2i", 0.0186, 0.3548, 0.2255], ["H", "2i", 0.1255, 0.9545, 0.6277], ["H", "2i", 0.0869, 0.2662, 0.605], ["H", "2i", 0.2159, 0.4044, 0.4864], ["H", "2i", 0.2363, 0.7704, 0.5968], ["H", "2i", 0.3188, 0.8344, 0.7831], ["H", "2i", 0.2451, 0.514, 0.9204], ["H", "2i", 0.3047, 0.0877, 0.0079], ["H", "2i", 0.3194, 0.6113, 0.5838], ["H", "2i", 0.2826, 0.3433, 0.8329], ["H", "2i", 0.3505, 0.1348, 0.5139], ["H", "2i", 0.4062, 0.3332, 0.1086], ["H", "2i", 0.4883, 0.9614, 0.1634], ["H", "2i", 0.4802, 0.6801, 0.6521], ["O", "2i", 0.2734, 0.9946, 0.4389], ["O", "2i", 0.3779, 0.3684, 0.6157], ["N", "2i", 0.3102, 0.7052, 0.2905], ["N", "2i", 0.441, 0.8229, 0.3898], ["Br", "2i", 0.1575, 0.7719, 0.0154]], "relaxed_in": "r²SCAN+rVV10", "starting_structure": "a measured one from the Crystallography Open Database"}, "values": {"r²SCAN_gap_without_the_coupling_eV": 2.98, "r²SCAN_gap_with_the_coupling_eV": 2.98, "valence_top_at": "Γ", "conduction_bottom_at": "Γ", "valence_spin_splitting_meV": 0, "valence_spin_splitting_coefficient_α_eV_Å": 0, "conduction_spin_splitting_meV": 0, "conduction_spin_splitting_coefficient_α_eV_Å": 0}, "ground_state": {"method": "r²SCAN+rVV10", "program": "dft", "energy_above_hull_meV_per_atom": 244, "magnetic_order": "none"}, "notes_on_the_results": {"notes": ["Without the coupling, neither edge is a threefold level that lies clear of the other bands, so no split-off energy is given.", "The remaining notes are on the crystal's structure and ground state.", "Its volume ends 7% smaller than in the measured structure from which it began. The calculation leaves out thermal and zero-point expansion."]}, "run_times": {"this_property": ["r²SCAN single point, 2 runs (74 atoms): 9 s (16 k-points) and 28 s (72 k-points) on 16 vCPUs (AMD EPYC).", "r²SCAN single point with band energies, 2 runs (74 atoms, 16 k-points): 12 s (bands at 7 k-points) and 46 s (bands at 85 k-points) on 16 vCPUs.", "r²SCAN+SOC single point with band energies (74 atoms, 16 k-points, with a search for the band edges over many further k-points): 82 s on 16 vCPUs (Intel Xeon).", "Together these used 47 vCPU-minutes."]}}